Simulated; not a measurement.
{"formula": "Ni6PdPt12", "space_group": "R-3", "property": "magnetic ground state among collinear orders", "method": {"name": "r²SCAN", "program": "dft", "known_error": "On metals of V to Ni other than oxides and halides in our tests, it told rightly whether a magnet has a net moment or is an antiferromagnet in 82 of 96, made strong magnets' net moments 14% too large on average, and gave moments to 13 of 22 that have no magnetic order. Its competing phases and elements may have used any of our builds. Put on one zero, their energies agreed within 0.13 meV per atom in nine of ten, but about one magnetic run in fifty ended in another state."}, "notes": ["The moments are spins alone, and a site's is that within a sphere whose radius is about 0.4 of its atom's shortest bond.", "A label such as Pt1 counts that element's sites, in the structure's order.", "The values with spin–orbit coupling rest on a further run, with no atom moved and the spins started along c. All the others leave it out.", "Moments that are too large can reverse the polarisation's sign, as they do in iron.", "In our tests r²SCAN made most magnetic metals' net moments too large, a few by over half. A weak moment can be several times too large, and even a large one may not be real."], "caution": "Some of these results are doubtful; see the notes after them.", "values": {"magnetic_order": "ferromagnetic", "kind_of_order_is_decided_in_this_method": true, "net_moment_μB_per_formula_unit": 9.73, "magnetisation_T": 0.42, "site_moments_μB": {"Ni": 1.05, "Pd": 0.18, "Pt1": 0.31, "Pt2": 0.32}, "spin_polarisation_at_fermi_level_percent": -47, "with_spin_orbit": {"sizes_of_spin_moments_μB": {"Ni": 1.0, "Pd": 0.15, "Pt": 0.29}, "net_spin_moment_μB_per_formula_unit": 9.13}, "without_it_on_the_same_k_points": {"sizes_of_spin_moments_μB": {"Ni": 1.05, "Pd": 0.17, "Pt": 0.31}, "net_spin_moment_μB_per_formula_unit": 9.56}, "list_of_orders": [{"order": "parallel spins", "energy_meV_per_magnetic_atom": 0}, {"order": "spins opposed in none of the Ni–Ni pairs at 2.70 Å and 2/3 at 2.72 Å", "energy_meV_per_magnetic_atom": 48}, {"order": "spins opposed in 1/3 of the Ni–Ni pairs at 2.70 Å and none at 2.72 Å", "energy_meV_per_magnetic_atom": 50}, {"order": "spins opposed in 1/6 of the Ni–Ni pairs at 2.70 Å and 1/3 at 2.72 Å", "energy_meV_per_magnetic_atom": 50}, {"order": "spins opposed in all of the Ni–Ni pairs at 2.70 Å and all at 2.72 Å", "energy_meV_per_magnetic_atom": 58}]}, "structure": {"cell": {"a": 11.784, "c": 6.657}, "sites": [["Ni", "18f", 0.0343, 0.281, 0.3331], ["Pd", "3a", 0, 0, 0], ["Pt", "18f", 0.0119, 0.1423, 0.6628], ["Pt", "18f", 0.0654, 0.5618, 0.6692]], "relaxed_in": "r²SCAN", "starting_structure": "a calculated one from the Alexandria database"}, "ground_state": {"method": "r²SCAN", "program": "dft", "energy_above_hull_meV_per_atom": 44}, "notes_on_the_results": {"notes": ["By their coarse meshes of k-points, the list's energies can be several meV off.", "The polarisation is averaged over about 0.1 eV, and is negative since it favours the minority spin.", "This is the lowest state found from 12 collinear starts. The list's distances and energies, per Ni, are from rougher runs with fewer k-points, on the structure relaxed from parallel spins. With the two compared states relaxed and with the full k-points, the best other state lies 42 meV per Ni higher. The list leaves out further states, from +52 up."]}}